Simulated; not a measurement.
{"formula": "Sc10Ge6C", "space_group": "P-31m", "property": "surface energy and work function", "of": {"face": "(1 0 -1 1)", "termination": "Ge, with Sc at 0.84 Å and Sc at 1.41 Å beneath it as cut"}, "method": {"name": "r²SCAN on a slab", "program": "dft", "known_error": "In our r²SCAN tests, work functions were 0.2 eV too low on average and up to 0.7 (37 faces of 16 crystals), and five elements' mean surface energies within 21% of measurement; compounds' are untested."}, "notes": ["The surface stress is rough: in our test on one face of a metal, it went from 0.8 to 1.9 N/m with the mesh and the thickness.", "The cut isn't flat, but goes round some atoms.", "The cut breaks 27.7 Sc–Ge (2.84 to 3.38 Å) and 16.6 Sc–Sc (2.96 to 3.52 Å) bonds per nm², for the two new faces together.", "The slab is bare and stoichiometric. A learned potential (PET-OMat) chose its cut and starting positions, from which r²SCAN relaxed it. A reconstruction may have been missed, and no other thickness was tried."], "structure": {"cell": {"a": 7.945, "c": 5.927}, "sites": [["Sc", "2c", "1/3", "2/3", 0], ["Sc", "2d", "1/3", "2/3", 0.5], ["Sc", "6k", 0.232, 0, 0.2276], ["Ge", "6k", 0.3988, 0, 0.7515], ["C", "1a", 0, 0, 0]], "relaxed_in": "r²SCAN", "starting_structure": "a guess, made by putting other elements into another crystal's structure, and relaxing or resizing it with learned potentials", "slab": {"atoms": 51, "thickness_A": 13.5, "surface_cell": {"a": 7.94, "b": 9.91, "gamma": 66.4}}}, "values": {"surface_energy_J_per_m2": 1.46, "work_function_eV": 4.06, "tensile_surface_stress_averaged_over_directions_N_per_m": 0.4, "outer_atoms_move_out_from_slab_middle_A": {"Ge": -0.43}}, "ground_state": {"method": "r²SCAN", "program": "dft", "energy_above_hull_meV_per_atom": 0, "magnetic_order": "none"}, "notes_on_the_results": {"notes": ["Another cut of this face gives 1.47 J/m²."]}, "run_times": {"this_property": ["The learned potential PET-OMat, first guess at the structure, which DFT may not use (17 atoms): 12 s on 4 vCPUs (Intel Xeon).", "The learned potential PET-OMat, screening and relaxations of candidate slabs, 3 runs (at most 112 atoms): from 54 s (1 face) to 2.5 min (13 faces) on 16 vCPUs, summing to 4.9 min.", "r²SCAN relaxation in a fixed cell, 5 runs (cell with vacuum): from 14 s (34 atoms, 25 k-points, 5 steps) to 3.7 min (51 atoms, 20 k-points, 6 steps) on 16 vCPUs, summing to 6.1 min.", "r²SCAN single point, 8 runs: from 17 s (34 atoms, 49 k-points, cell with vacuum) to 1.9 min (51 atoms, 42 k-points, cell with vacuum) on 16 vCPUs, summing to 7.8 min.", "Together these used 5.0 vCPU-hours.", "These runs were for 5 cuts of its faces together."]}}